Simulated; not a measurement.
{"formula": "LaY3Sb4", "space_group": "Cmmm", "property": "optical response and colour of a metal", "method": {"name": "r²SCAN+rVV10", "program": "dft", "known_error": "In our tests on 21 metals, its reflectance near 633 nm missed the measured one by 4 percentage points in the median, but by 19 to 28 in copper, TiN and AuAl₂, and in an earlier test by 38 in VN."}, "notes": ["The spectrum is that of independent particles, without local fields or spin–orbit coupling. The free electrons' damping isn't calculated, but taken as 0.1 eV. The transitions between bands are smeared by 0.1 eV, and their lifetimes, which would smooth peaks and dips, are left out.", "A reflectance is a flat surface's at normal incidence, and the colour is that of its mirror reflection in daylight. They and ε are means over polarisations. The film is free-standing and has that mean ε, and the sunlight is AM1.5G. The sphere is far smaller than the wavelength, and a value for a range is a mean over photon energy. The dip is the lowest clear local minimum from 390 to 750 nm, and its place is only rough.", "r²SCAN+rVV10 misplaces the f levels of La, so the transitions from or to them are unreliable.", "The lowest plasmon is taken as the first energy at which ε₁ rises through zero with an ε₂ under 2, or under 5 if that zero is sharp. The strongest peak of energy loss can lie far higher. Over 8 eV ε₁ often grazes zero, so the plasmon can be many eV wide, and another zero could have counted. Its energy hasn't been tested against measurement."], "structure": {"cell": {"a": 8.868, "b": 12.544, "c": 4.439}, "sites": [["La", "2a", 0, 0, 0], ["Y", "2b", 0.5, 0, 0], ["Y", "4f", 0.25, 0.25, 0.5], ["Sb", "4h", 0.2591, 0, 0.5], ["Sb", "4i", 0, 0.2544, 0]], "relaxed_in": "r²SCAN+rVV10", "starting_structure": "a calculated one from the Alexandria database"}, "values": {"unscreened_plasma_energy_of_free_electrons_eV": 1.84, "polarisation_of_plasmon_and_onset": "none, as they are those of the mean ε", "lowest_plasmon_eV": 14.61, "interband_onset_eV": null, "reflectance_percent": {"450 nm": 38, "550 nm": 38, "633 nm": 38, "650 nm": 38}, "permittivity_at_633_nm": {"ε1": 8.9, "ε2": 11}, "dip_in_reflectance": {"wavelength_nm": 470, "reflectance_percent": 37}, "interband_ε2": {"0.5 eV": 1.2, "0.75 eV": 2.7, "1 eV": 11, "1.25 eV": 15, "1.5 eV": 13, "2 eV": 11, "3 eV": 11, "5 eV": 10}, "colour_CIELAB": {"L*": 68, "a*": 0, "b*": 1, "C*": 1}, "sunlight_absorbed_by_an_opaque_piece_percent": 60, "daylight_through_a_10_nm_film_percent": 36, "width_of_hyperbolic_range_eV": 0.0, "absorption_of_a_small_sphere_in_water_um2_per_um3": {"400 to 700 nm": 12, "700 to 1350 nm": 4.7}, "mean_interband_ε2_from_800_to_2500_nm": 9.1}, "ground_state": {"method": "r²SCAN+rVV10", "program": "dft", "energy_above_hull_meV_per_atom": 12, "magnetic_order": "none"}, "notes_on_the_results": {"notes": ["The free electrons' plasma energy is 1.84 eV (1.8 along a, 1.9 along b and 1.8 along c). The mean ε₁ first rises through zero at 0.46 eV, but with an ε₂ of 4.8 that is too damped to count as a plasmon. With such a loss a zero counts only if its width is under a fifth of its energy, and this one's width is 0.11 eV, which depends on the assumed damping. The lowest zero that is sharp, or has little loss, is the plasmon at 14.61 eV.", "Up to 8 eV, the mean ε₂ of the transitions between bands has local peaks of 15 at 1.2 eV and 7.7 at 6.9 eV. It is already over 1 at 0.3 eV, the lowest energy that is looked at, so no onset is given. A clear window, in which it stays under 1 just above the plasmon, is looked for only where the plasmon lies under 5 eV.", "The absorption of a small sphere of it in water has no strong, clear peak between 0.5 and 5 eV, but rises to 49 μm² per μm³ by 5 eV. The sphere's plasmon needs ε₁ near −3.5 and a small ε₂.", "From 4.87 eV to 4.94 eV, ε₁ is negative for one polarisation and positive for another. But to count as hyperbolic it has to be larger in size than ε₂ in both, and no such range is 0.05 eV wide. Within that stretch it comes nearest at 4.91 eV, where ε is −0.36 + 10i along a, 0.44 + 11i along b and 0.05 + 9.9i along c."]}, "run_times": {"this_property": ["r²SCAN+rVV10 single point with independent-particle optics (8 atoms, 250 k-points, 148 bands, k·p interpolation between the k-points): 1.9 min on 4 vCPUs (AMD EPYC)."]}}